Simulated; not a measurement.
{"formula": "BaCoIrGe2", "space_group": "I-4m2", "property": "electric field gradients and quadrupole couplings", "method": {"name": "r²SCAN", "program": "dft", "known_error": "These runs use the DFT code's usual PAW data, as the ground state did."}, "notes": ["The gradients are for atoms at rest. Vzz is the tensor's principal value of largest size. A coupling is the size of eQVzz/h, for the isotope's tabulated quadrupole moment Q (Stone, IAEA, INDC(NDS)-0833, 2021).", "Spin–orbit coupling is left out, which can move the gradients at and beside Ir. In our tests it moved some heavy elements' by next to nothing, and Bi's in Bi₂Se₃ by over half.", "The gradients are those of the magnetic state, whose order, uneven filling of the orbitals or slight distortion can give a site a gradient or an asymmetry that the structure's symmetry forbids. Where it makes a site's atoms differ, the largest is given. An NQR line leaves out the hyperfine field of that order, which would split it.", "The remaining notes are on the crystal's structure and ground state.", "r²SCAN puts the magnetic metals Cr, Fe and Co too low in energy beside many of their compounds, so one that has been made can seem unstable, most of all where that element is among its competing phases."], "caution": "Some of these results are doubtful; see the notes after them.", "structure": {"cell": {"a": 4.092, "c": 12.326}, "sites": [["Ba", "2a", 0, 0, 0], ["Co", "2c", 0, 0.5, 0.25], ["Ir", "2d", 0, 0.5, 0.75], ["Ge", "4e", 0, 0, 0.3503]], "relaxed_in": "r²SCAN", "starting_structure": "a calculated one from the Open Quantum Materials Database"}, "values": {"sites": {"Ba": {"Vzz_1e21_V_per_m2": -11.9, "asymmetry": 0.02, "isotope": "137Ba", "quadrupole_coupling_size_MHz": 68.1, "highest_NQR_line_MHz": 34.1}, "Co": {"Vzz_1e21_V_per_m2": -3.04, "asymmetry": 0.05, "isotope": "59Co", "quadrupole_coupling_size_MHz": 30.9, "highest_NQR_line_MHz": 6.62}, "Ir": {"Vzz_1e21_V_per_m2": 10.3, "asymmetry": 0.09, "Vzz_axis": "along c", "isotope": "191Ir", "quadrupole_coupling_size_MHz": 204, "highest_NQR_line_MHz": 102}, "Ge": {"Vzz_1e21_V_per_m2": 4.24, "asymmetry": 0.92, "isotope": "73Ge", "quadrupole_coupling_size_MHz": 20.1, "highest_NQR_line_MHz": 3.11}}}, "ground_state": {"method": "r²SCAN", "program": "dft", "energy_above_hull_meV_per_atom": 40, "magnetic_order": "antiferromagnetic", "kind_of_order_is_decided_in_this_method": false}, "notes_on_the_results": {"notes": ["By Löwdin's projections in the DFT code, Ir's d orbitals hold 8.09 electrons, and dxy + dx²−y² − (dxz + dyz)/2 − dz² is −0.17, with z along the axis of Vzz. These counts move charge from anions to cations, so they compare only between sites with like neighbours, and to about 0.03 electron. A positive imbalance makes Vzz more positive, but uneven p orbitals, which aren't counted, often outweigh it.", "The gradient at Ir is less sure than the known error says.", "At Ba, Co and Ge, a coarser mesh of k-points may change the gradient by up to a quarter, or by 0.04 × 10²¹ V/m² where it is small.", "Where the asymmetry is near 1, Vzz's sign and axis say little.", "The remaining notes are on the crystal's structure and ground state.", "The magnetic order is undecided, since the lowest states are too close to rank with confidence. Only some starts reach its moments, and DFT often gives such a metal moments that the real one lacks, so this one's may not be real."]}, "run_times": {"this_property": ["r²SCAN single point with electric field gradients (10 atoms, 1,920 k-points, spin-polarised): 6.0 min on 16 vCPUs (Intel Xeon).", "r²SCAN single point with electric field gradients on a coarser k-mesh as a check (10 atoms, 972 k-points, spin-polarised): 3.1 min on 16 vCPUs (Intel Xeon).", "r²SCAN single point (10 atoms, 576 k-points, spin-polarised): 87 s on 16 vCPUs (AMD EPYC).", "Together these used 2.8 vCPU-hours."]}}